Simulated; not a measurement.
{"formula": "Ba3Gd2O5Br2", "space_group": "I4/mmm", "property": "Bader charges", "method": {"name": "r²SCAN, with Bader's analysis of the density", "program": "our DFT code", "known_error": "In our tests on over 100 crystals, our DFT code's and VASP's mean charges of an element differed by 0.01 e in the median, and by about 0.3 e at most, in perchlorates, where our DFT code's match a calculation with all the electrons."}, "notes": ["A Bader charge is not an oxidation state: in a salt it's usually smaller, and in an alloy it also counts how the atoms share the space.", "Our own script averages the atoms' charges, and gives any maximum of the density on a bond between two like atoms of a non-metal or metalloid to those atoms.", "The remaining notes are on the crystal's structure and ground state.", "The gap in r²SCAN is typically 20 to 30% too narrow, by our tests.", "r²SCAN can choose the wrong magnetic order, or give one to a crystal that really has none."], "structure": {"cell": {"a": 4.494, "c": 25.901}, "sites": [["Ba", "2a", 0, 0, 0], ["Ba", "4e", 0, 0, 0.1564], ["Gd", "4e", 0, 0, 0.4166], ["O", "2b", 0, 0, 0.5], ["O", "8g", 0, 0.5, 0.0943], ["Br", "4e", 0, 0, 0.2944]], "relaxed_in": "r²SCAN", "starting_structure": "a calculated one, made by putting other elements into a structure from the Materials Project or the Crystallography Open Database and relaxing it with the learned potential PET-OMat"}, "values": {"mean_charges_e": {"Ba": 1.55, "Gd": 2.05, "O": -1.43, "Br": -0.79}, "mean_basin_volumes_Å3": {"Ba": 25.8, "Gd": 14.6, "O": 16.3, "Br": 36.6}}, "ground_state": {"method": "r²SCAN", "program": "our DFT code", "energy_above_hull_meV_per_atom": 24, "magnetic_order": "antiferromagnetic"}, "repeats": [{"of": "Bader's analysis", "report": ["The program critic2 divided VASP's r²SCAN density of our DFT code's structure among the atoms by Bader's method.", "Bader charges, in e, as each element's mean: Ba +1.55, Gd +2.04, O −1.43 and Br −0.79."]}], "run_times": {"this_property": ["Our DFT code, r²SCAN single point with Bader charges (24 atoms, 72 k-points, spin-polarised): 41 s on 16 vCPUs (Intel Xeon)."]}}